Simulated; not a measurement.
{"formula": "La(CO3)F", "space_group": "P-62m", "property": "Raman spectrum", "method": {"name": "harmonic modes at Γ, from force constants, Born charges and Raman tensors by perturbation theory in r²SCAN, with Placzek's formula for a powder's areas at 532 nm and 300 K, off resonance", "program": "The DFT code, with our own scripts for the modes, their symmetries and their areas", "known_error": "In our tests on 40 insulators, half of 110 measured Raman lines were met within 1.4%, and nine in ten within 7%; the line of largest area was the one that is measured strongest in 8 of 10 crystals (whose spectra we took from memory), and no efficiency was set against a measured one."}, "notes": ["Strongest means of largest area. Widths aren't calculated, and a narrow line may stand taller.", "Only a few kinds of bond are examined in naming a mode's motion, so it may also stretch others.", "The remaining notes are on the crystal's structure and ground state.", "The gap in r²SCAN is typically 20 to 30% too narrow, by our tests."], "caution": "Some of these results are doubtful; see the notes after them.", "structure": {"cell": {"a": 7.254, "c": 4.922}, "sites": [["La", "3f", 0.3271, 0, 0], ["C", "3g", 0.6015, 0, 0.5], ["O", "3g", 0.4231, 0, 0.5], ["O", "6i", 0.6853, 0, 0.2715], ["F", "1a", 0, 0, 0], ["F", "2c", "1/3", "2/3", 0]], "relaxed_in": "r²SCAN", "starting_structure": "a calculated one from the Materials Project"}, "values": {"lines_allowed_by_symmetry": 22, "strongest_line_cm-1": 253, "strongest_line_percent_of_area": 18, "strongest_line_efficiency_1e-9_per_cm_per_sr": 45, "total_efficiency_1e-9_per_cm_per_sr": 250, "lines": [{"frequency_cm-1": 55, "symmetry": "E″", "area_percent_of_strongest": 26, "kinetic_energy_and_motion": "La 73%, O 27%"}, {"frequency_cm-1": 132, "symmetry": "E′", "area_percent_of_strongest": 12, "kinetic_energy_and_motion": "O 48%, La 42%"}, {"frequency_cm-1": 135, "symmetry": "E″", "area_percent_of_strongest": 21, "kinetic_energy_and_motion": "O 78%, La 17%"}, {"frequency_cm-1": 139, "symmetry": "A1′", "area_percent_of_strongest": 46, "kinetic_energy_and_motion": "O 58%, La 30%; shifts CO₃ groups"}, {"frequency_cm-1": 145, "symmetry": "E′", "area_percent_of_strongest": 29, "kinetic_energy_and_motion": "O 56%, La 29%; shifts CO₃ groups"}, {"frequency_cm-1": 162, "symmetry": "E′", "area_percent_of_strongest": 19, "kinetic_energy_and_motion": "La 47%, O 36%"}, {"frequency_cm-1": 190, "symmetry": "A1′", "area_percent_of_strongest": "<1", "kinetic_energy_and_motion": "La 70%, O 23%"}, {"frequency_cm-1": 198, "symmetry": "E′", "area_percent_of_strongest": 42, "kinetic_energy_and_motion": "O 73%; turns CO₃ groups"}, {"frequency_cm-1": 232, "symmetry": "E″", "area_percent_of_strongest": 81, "kinetic_energy_and_motion": "O 80%"}, {"frequency_cm-1": 253, "symmetry": "E″", "area_percent_of_strongest": 100, "kinetic_energy_and_motion": "O 97%; turns CO₃ groups"}, {"frequency_cm-1": 317, "symmetry": "E′", "area_percent_of_strongest": 10, "kinetic_energy_and_motion": "F 96%; stretches La–F"}, {"frequency_cm-1": 348, "symmetry": "E′", "area_percent_of_strongest": 40, "kinetic_energy_and_motion": "F 86%; stretches La–F"}, {"frequency_cm-1": 399, "symmetry": "E′", "area_percent_of_strongest": 7, "kinetic_energy_and_motion": "F 83%; stretches La–F"}, {"frequency_cm-1": 665, "symmetry": "E′", "area_percent_of_strongest": "<1", "kinetic_energy_and_motion": "O 91%; bends CO₃ groups"}, {"frequency_cm-1": 678, "symmetry": "A1′", "area_percent_of_strongest": "<1", "kinetic_energy_and_motion": "O 91%; bends CO₃ groups"}, {"frequency_cm-1": 727, "symmetry": "E″", "area_percent_of_strongest": 20, "kinetic_energy_and_motion": "O 93%; bends CO₃ groups"}, {"frequency_cm-1": 854, "symmetry": "E′", "area_percent_of_strongest": 2, "kinetic_energy_and_motion": "C 78%, O 22%; bends CO₃ groups"}, {"frequency_cm-1": 1103, "symmetry": "A1′", "area_percent_of_strongest": 55, "kinetic_energy_and_motion": "O 99%; stretches C–O symmetrically"}, {"frequency_cm-1": 1105, "symmetry": "E′", "area_percent_of_strongest": "<1", "kinetic_energy_and_motion": "O 100%; stretches C–O symmetrically"}, {"frequency_cm-1": 1401, "symmetry": "A1′", "area_percent_of_strongest": 34, "kinetic_energy_and_motion": "C 72%, O 28%; stretches C–O antisymmetrically"}, {"frequency_cm-1": 1457, "symmetry": "E′", "area_percent_of_strongest": 3, "kinetic_energy_and_motion": "C 72%, O 28%; stretches C–O antisymmetrically"}, {"frequency_cm-1": 1463, "symmetry": "E″", "area_percent_of_strongest": 11, "kinetic_energy_and_motion": "C 75%, O 25%; stretches C–O antisymmetrically"}], "optical_modes_by_where_symmetry_allows_them": {"Raman": "5A1′ + 6E″", "infrared": "6A2″", "Raman and infrared": "11E′", "neither Raman nor infrared": "2A1″ + 4A2′"}, "mean_electronic_permittivity": 3.11}, "ground_state": {"method": "r²SCAN", "program": "dft", "energy_above_hull_meV_per_atom": 0, "magnetic_order": "none"}, "notes_on_the_results": {"notes": ["The line at 232 cm⁻¹ is 81% as strong as the strongest, so a small error could make them change places.", "For the three strongest lines, the sites with at least 15% of the kinetic energy are: O2 (88%) in the E″ line at 253 cm⁻¹; O2 (43%) and O1 (37%) in the E″ line at 232 cm⁻¹; O2 (64%) and O1 (36%) in the A1′ line at 1103 cm⁻¹. An element's sites are numbered in the structure's order.", "Polar modes are given at their transverse frequencies, with only the Raman area that is scattered within about 15 cm⁻¹ of those. Their longitudinal and oblique waves scatter at other frequencies, up to 1596 cm⁻¹, and are left out of the lines, the total and the shares.", "Its harmonic spectrum, by frozen waves, has a mode of 38i cm⁻¹ at A, so the crystal may distort at 0 K, and all of this is for the undistorted structure."]}, "run_times": {"this_property": ["r²SCAN DFPT Γ-point phonons, permittivity and Born charges with their ground state (18 atoms, 80 k-points, further k-points of its own for the field's response): 50 s on 16 vCPUs (AMD EPYC).", "r²SCAN DFPT Raman tensors and χ⁽²⁾ with their ground state (18 atoms, 36 k-points, further k-points of its own for the field's response): 49 s on 16 vCPUs (AMD EPYC).", "Together these used 26 vCPU-minutes."]}}